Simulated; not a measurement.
{"property": "hyperfine couplings of a paramagnetic defect, as ESR and ENDOR would see them", "host": "α-Al₂O₃", "formula": "Al2O3", "defect": "Si on a site of Al next to Zn on a site of Al", "symbol": "Si_Al–Zn_Al", "charge": -1, "spin_S": "1/2", "method": "Every coupling is calculated by DFT, and not measured, in the plane-wave PAW program VASP 6.6.1 (a patched build), with the tensors as in Szász, Hornos, Marsman and Gali (Phys. Rev. B 88, 075202). Each is under its method's name: the screened hybrid HSE06; DD-PBE0, an unscreened hybrid with a share of 1/ε∞ = 0.322 of exact exchange (with ε∞ from r²SCAN in our DFT code); the meta-GGA r²SCAN; or the GGA PBEsol. With less exact exchange a trapped carrier tends to spread further. The cell has 190 sites, on r²SCAN's lattice from our DFT code, with the Γ point alone, a cutoff of 400 eV and the PAW files Al_GW, O, Si_GW and Zn_GW. The starting structure and the spin came from an earlier search over sites, shapes and spins, in r²SCAN and HSE06 in our DFT code. HSE06 relaxed it at that spin, aiming at forces under 0.05 eV/Å. Each method was then made self-consistent at that one structure and spin, from HSE06's orbitals. The contact term includes VASP's perturbative term for the core's polarisation at O, which VASP finds with a GGA's potential in every method. It leaves out the frozen core's polarisation at Al, Si and Zn. The calculation is scalar-relativistic, with no spin–orbit coupling, and so has no g shift and no orbital term. It has no vibrations either. Nuclear spins, moments and abundances are from EasySpin's table, after Stone (IAEA INDC(NDS)-0658 and 0650). For Zn the quadrupole moment is from Stone's later table (INDC(NDS)-0833).", "lab_check": "For nuclei other than transition-metal guests' own, the method passed its check against 73 measured couplings of 45 centres: HSE06's median error in a coupling's size was 7%, with 65 within 30%. DD-PBE0's was 7%, r²SCAN's 10% and PBEsol's 19%. HSE06's median error in 16 measured quadrupole couplings' sizes was 8%, and 58 of 71 centres had the point group of their source's model. Signs weren't checked, and many of the measured values were read from abstracts or from others' tables. Another 8 measured centres have no finished calculation.", "known_error": "In tests in HSE06 on a few centres, the largest coupling of the atom with the most spin changed by up to 7% in a cell twice as large (5 centres, in SiC, AlN, Si₃N₄ and HfO₂), by up to 3% with a higher cutoff and finer grids (9 centres), and by under 1% when relaxed further (10). In the first two of those tests, weaker couplings changed by up to 11% and 6%. All of those were at the Γ point. For five more centres in smaller cells of InGaZnO₄, In₂O₃ and ZnO, three of them at a mean-value point, the higher cutoff and finer grids changed none by over 4%. In narrower gaps the spin reaches further, and the errors are larger: for Se⁺ in Si, in PBEsol, 512 sites on a mesh changed the nearest Si's coupling by about 20%, and a weaker one by over a factor of two. Each PAW file was tested on a few small radicals or free ions, against all-electron X2C in PySCF in the same functional, with the coupling's operator by our own code. Each isotope below has VASP's error in a for the worst test with s-like spin, and for the worst with pure p or d spin, whose a comes from polarisation alone, where there was such a test. Those errors are percentages of the all-electron HSE06 value, and a positive one lies on the side away from zero. With p or d spin, much of r²SCAN's and PBEsol's difference from HSE06 in a is this error in the core's treatment, so b and the atoms' spins compare the functionals more fairly. The field gradients weren't tested in that way. Quadrupole couplings of B, Zn, Ga, Ge and In may be somewhat off. Searching 61 defects again, with three times the random moves, found a lower state at 7 of their 183 stable charges (4%).", "definitions": "Couplings are for H = S·A·I, with the state's whole spin S, and include the sign of the isotope's magnetic moment. The isotropic part a is the contact term. The axial part b is half of the dipolar principal value of largest size, so an axial tensor has a + 2b along its axis and a − b across it. At g = 2, 28.0 MHz splits a line by 1 mT. Vzz is the electric field gradient's principal value of largest size, and η is |Vxx − Vyy|/|Vzz|. In the methods other than HSE06, b and Vzz are from the principal values whose axes lie nearest to HSE06's. An atom's spin is the net spin, in electrons, of all the space that is nearer to it than to any other atom, so a vacancy's is shared among its neighbours. The parts by angular momentum are those within its PAW sphere, which misses much of a diffuse orbital and can take in some of a neighbour's. Places are in Å from the defect's middle. They and the axes are in the Cartesian frame of the primitive cell below. A small v is a vacancy.", "notes": ["In the search this charge was never the lowest, at any Fermi level in the gap, so it would be seen only out of equilibrium, as after light or irradiation.", "The quadrupole coupling of Al may be somewhat too small, through its PAW file."], "structure_in_HSE06": {"in_words": "One Si lies on a 6-fold site of Al, with 3 O at 1.68 to 1.74 Å. One Zn lies on a 6-fold site of Al, with 6 O at 1.92 to 2.20 Å. Those two atoms are 3.48 Å apart.", "atoms_as_element_x_y_z_spin": ["Si -1.20 0.69 -1.06 0.51", "Zn 1.20 -0.69 1.06 0.00", "O -0.38 -0.66 -0.48 0.04", "O -2.81 0.60 -0.39 0.05", "O -0.48 2.14 -0.40 0.05", "O 3.00 -0.80 1.74 0.00", "O 0.16 -2.18 1.74 0.00", "O 0.40 0.94 1.75 0.00", "O 1.94 -1.96 -0.54 0.00", "O 1.92 0.65 -0.54 0.00", "O 0.37 0.65 -2.74 0.09", "O -2.02 -0.65 -2.76 0.08", "O -1.96 2.11 -2.79 0.10"]}, "spin_on_all_atoms_by_element": {"HSE06": {"Al": 0.03, "O": 0.46, "Si": 0.51, "Zn": 0.0}, "DD-PBE0": {"Al": 0.03, "O": 0.45, "Si": 0.52, "Zn": 0.0}, "r²SCAN": {"Al": 0.04, "O": 0.45, "Si": 0.51, "Zn": 0.0}, "PBEsol": {"Al": 0.06, "O": 0.48, "Si": 0.45, "Zn": 0.01}}, "isotopes": {"²⁹Si": {"I": "1/2", "γ/2π_MHz/T": -8.465, "natural_abundance_percent": 4.6832, "tests_on_radicals": {"with s-like spin": {"all_electron_a_in_HSE06_MHz": -416, "VASP's_error_percent": {"HSE06": 1, "r²SCAN": -5, "PBEsol": 2}}, "with pure p spin": {"all_electron_a_in_HSE06_MHz": -145, "VASP's_error_percent": {"HSE06": 3, "r²SCAN": -15, "PBEsol": 8}}, "VASP's_error_in_b_in_HSE06_percent": -1}}, "⁶⁷Zn": {"I": "5/2", "γ/2π_MHz/T": 2.669, "Q_barn": 0.122, "natural_abundance_percent": 4.1, "tests_on_radicals": {"with s-like spin": {"all_electron_a_in_HSE06_MHz": 577, "VASP's_error_percent": {"HSE06": -2, "r²SCAN": -1, "PBEsol": 0}}, "VASP's_error_in_b_in_HSE06_percent": 3}}, "¹⁷O": {"I": "5/2", "γ/2π_MHz/T": -5.774, "Q_barn": -0.0256, "natural_abundance_percent": 0.038, "tests_on_radicals": {"with s-like spin": {"all_electron_a_in_HSE06_MHz": -275, "VASP's_error_percent": {"HSE06": 3, "r²SCAN": 15, "PBEsol": 6}}, "with pure p spin": {"all_electron_a_in_HSE06_MHz": -58.8, "VASP's_error_percent": {"HSE06": 5, "r²SCAN": 69, "PBEsol": 19}}, "VASP's_error_in_b_in_HSE06_percent": 2}}, "²⁷Al": {"I": "5/2", "γ/2π_MHz/T": 11.103, "Q_barn": 0.1466, "natural_abundance_percent": 100.0, "tests_on_radicals": {"with s-like spin": {"all_electron_a_in_HSE06_MHz": 640, "VASP's_error_percent": {"HSE06": -1, "r²SCAN": -5, "PBEsol": 0}}, "with pure p spin": {"all_electron_a_in_HSE06_MHz": -118, "VASP's_error_percent": {"HSE06": 4, "r²SCAN": 11, "PBEsol": -4}}, "VASP's_error_in_b_in_HSE06_percent": 0}}}, "about_the_shells": "No symmetry was imposed on the runs. The approximate point group has those of the crystal's operations that keep the nearby atoms within 0.07 Å (0.2 Å in a flexible network, if its bonds match), and the main spins and their couplings within 15%, in HSE06 or on a mesh if one was run. Spins and tensors are averaged over it, since the supercell and its k-point often have less symmetry than the defect. Where they split like nuclei by more than that, the group found is too low. A shell is the nuclei of one element that lie about as far from the defect's middle and whose principal values match within about 5% of the largest, by symmetry or by chance. Its values are their mean, and its place, neighbours and axis are those of one of them. Only the defect's own atoms, those with the most spin and the most strongly coupled are given, and none that lies nearly as close to the defect's image in the next cell. The values are for one frozen structure, whose spin can be gathered on fewer atoms than ESR finds. A real centre that hops or tunnels between like distortions shows their average, and one on another of the host's sites may differ.", "approximate_point_group": "C1", "shells": [{"nucleus": "²⁹Si", "count": 1, "role": "the defect's own and the one with the most spin in HSE06", "place_Å": "-1.20 0.69 -1.06", "neighbours": "3 O at 1.68 to 1.74 Å", "spin_on_each_atom": {"HSE06": 0.509, "DD-PBE0": 0.517, "r²SCAN": 0.514, "PBEsol": 0.451}, "spin_in_its_sphere_in_HSE06": {"s": 0.256, "p": 0.136, "d": 0.007}, "isotropic_a_MHz": {"HSE06": -2510, "DD-PBE0": -2546, "r²SCAN": -2459, "PBEsol": -2272}, "axial_b_MHz": {"HSE06": -46.9, "DD-PBE0": -48.9, "r²SCAN": -47.2, "PBEsol": -37.3}, "principal_values_in_HSE06_MHz": [-2604, -2463, -2463], "axis_of_b_in_HSE06": "0.08 -0.14 0.99"}, {"nucleus": "⁶⁷Zn", "count": 1, "role": "the defect's own", "place_Å": "1.20 -0.69 1.06", "from_the_nearest_atom_with_the_most_spin_Å": 3.48, "neighbours": "6 O at 1.92 to 2.20 Å", "spin_on_each_atom": {"HSE06": 0.003, "DD-PBE0": 0.003, "r²SCAN": 0.004, "PBEsol": 0.005}, "spin_in_its_sphere_in_HSE06": {"s": 0.002, "p": 0.001}, "isotropic_a_MHz": {"HSE06": 6.8, "DD-PBE0": 5.52, "r²SCAN": 9.49, "PBEsol": 15.8}, "axial_b_MHz": {"HSE06": 0.26, "DD-PBE0": 0.25, "r²SCAN": 0.27, "PBEsol": 0.29}, "principal_values_in_HSE06_MHz": [7.32, 6.59, 6.49], "axis_of_b_in_HSE06": "0.71 0.01 0.71", "quadrupole_coupling_eQVzz/h_MHz": {"HSE06": 14.2, "DD-PBE0": 14.3, "r²SCAN": 14.1, "PBEsol": 13.9}, "η_in_HSE06": 0.14}, {"nucleus": "¹⁷O", "count": 1, "place_Å": "-1.96 2.11 -2.79", "from_the_nearest_atom_with_the_most_spin_Å": 2.36, "neighbours": "3 Al at 1.79 to 1.91 Å", "spin_on_each_atom": {"HSE06": 0.099, "DD-PBE0": 0.1, "r²SCAN": 0.098, "PBEsol": 0.095}, "spin_in_its_sphere_in_HSE06": {"s": 0.012, "p": 0.061}, "isotropic_a_MHz": {"HSE06": -111, "DD-PBE0": -113, "r²SCAN": -118, "PBEsol": -105}, "core's_part_of_a_in_HSE06_MHz": 9.36, "axial_b_MHz": {"HSE06": -13.5, "DD-PBE0": -13.8, "r²SCAN": -13.5, "PBEsol": -12.3}, "principal_values_in_HSE06_MHz": [-138, -97.6, -97.5], "axis_of_b_in_HSE06": "0.26 -0.66 0.71", "quadrupole_coupling_eQVzz/h_MHz": {"HSE06": 2.6, "DD-PBE0": 2.65, "r²SCAN": 2.43, "PBEsol": 2.23}, "η_in_HSE06": 0.74}, {"nucleus": "¹⁷O", "count": 1, "place_Å": "-0.48 2.14 -0.40", "from_the_nearest_atom_with_the_most_spin_Å": 1.74, "neighbours": "1 Si at 1.74 Å and 3 Al at 1.89 to 2.08 Å", "spin_on_each_atom": {"HSE06": 0.055, "DD-PBE0": 0.054, "r²SCAN": 0.052, "PBEsol": 0.054}, "spin_in_its_sphere_in_HSE06": {"s": 0.011, "p": 0.033}, "isotropic_a_MHz": {"HSE06": -106, "DD-PBE0": -104, "r²SCAN": -106, "PBEsol": -115}, "core's_part_of_a_in_HSE06_MHz": 4.29, "axial_b_MHz": {"HSE06": -8.0, "DD-PBE0": -8.13, "r²SCAN": -7.67, "PBEsol": -7.17}, "principal_values_in_HSE06_MHz": [-122, -98.1, -97.5], "axis_of_b_in_HSE06": "0.37 0.69 0.62", "quadrupole_coupling_eQVzz/h_MHz": {"HSE06": -3.01, "DD-PBE0": -3.03, "r²SCAN": -2.99, "PBEsol": -2.9}, "η_in_HSE06": 0.9}, {"nucleus": "¹⁷O", "count": 1, "place_Å": "0.37 0.65 -2.74", "from_the_nearest_atom_with_the_most_spin_Å": 2.3, "neighbours": "3 Al at 1.80 to 1.91 Å", "spin_on_each_atom": {"HSE06": 0.086, "DD-PBE0": 0.086, "r²SCAN": 0.084, "PBEsol": 0.082}, "spin_in_its_sphere_in_HSE06": {"s": 0.011, "p": 0.054}, "isotropic_a_MHz": {"HSE06": -97.1, "DD-PBE0": -98.4, "r²SCAN": -103, "PBEsol": -93.2}, "core's_part_of_a_in_HSE06_MHz": 8.19, "axial_b_MHz": {"HSE06": -11.9, "DD-PBE0": -12.1, "r²SCAN": -11.7, "PBEsol": -10.8}, "principal_values_in_HSE06_MHz": [-121, -85.3, -85.2], "axis_of_b_in_HSE06": "0.72 -0.14 -0.67", "quadrupole_coupling_eQVzz/h_MHz": {"HSE06": 2.44, "DD-PBE0": 2.47, "r²SCAN": 2.27, "PBEsol": 2.17}, "η_in_HSE06": 0.71}, {"nucleus": "¹⁷O", "count": 1, "place_Å": "-2.02 -0.65 -2.76", "from_the_nearest_atom_with_the_most_spin_Å": 2.32, "neighbours": "3 Al at 1.80 to 1.92 Å", "spin_on_each_atom": {"HSE06": 0.082, "DD-PBE0": 0.083, "r²SCAN": 0.08, "PBEsol": 0.079}, "spin_in_its_sphere_in_HSE06": {"s": 0.01, "p": 0.05}, "isotropic_a_MHz": {"HSE06": -95.1, "DD-PBE0": -96.2, "r²SCAN": -101, "PBEsol": -91.5}, "core's_part_of_a_in_HSE06_MHz": 7.57, "axial_b_MHz": {"HSE06": -11.2, "DD-PBE0": -11.4, "r²SCAN": -11.1, "PBEsol": -10.1}, "principal_values_in_HSE06_MHz": [-117, -84.0, -83.8], "axis_of_b_in_HSE06": "0.41 0.61 0.68", "quadrupole_coupling_eQVzz/h_MHz": {"HSE06": 2.61, "DD-PBE0": 2.64, "r²SCAN": 2.45, "PBEsol": 2.36}, "η_in_HSE06": 0.7}, {"nucleus": "¹⁷O", "count": 1, "place_Å": "-2.81 0.60 -0.39", "from_the_nearest_atom_with_the_most_spin_Å": 1.74, "neighbours": "1 Si at 1.74 Å and 3 Al at 1.88 to 2.09 Å", "spin_on_each_atom": {"HSE06": 0.053, "DD-PBE0": 0.052, "r²SCAN": 0.051, "PBEsol": 0.052}, "spin_in_its_sphere_in_HSE06": {"s": 0.01, "p": 0.032}, "isotropic_a_MHz": {"HSE06": -99.5, "DD-PBE0": -97.4, "r²SCAN": -99.9, "PBEsol": -108}, "core's_part_of_a_in_HSE06_MHz": 4.16, "axial_b_MHz": {"HSE06": -7.68, "DD-PBE0": -7.8, "r²SCAN": -7.4, "PBEsol": -6.9}, "principal_values_in_HSE06_MHz": [-115, -92.0, -91.6], "axis_of_b_in_HSE06": "0.76 0.12 -0.64", "quadrupole_coupling_eQVzz/h_MHz": {"HSE06": -2.87, "DD-PBE0": -2.89, "r²SCAN": -2.84, "PBEsol": -2.76}, "η_in_HSE06": 0.99}, {"nucleus": "²⁷Al", "count": 1, "place_Å": "-3.58 -0.69 0.88", "from_the_nearest_atom_with_the_most_spin_Å": 3.37, "neighbours": "6 O at 1.84 to 1.97 Å", "spin_on_each_atom": {"HSE06": 0.005, "DD-PBE0": 0.005, "r²SCAN": 0.005, "PBEsol": 0.006}, "spin_in_its_sphere_in_HSE06": {"s": 0.002, "p": 0.002, "d": 0.001}, "isotropic_a_MHz": {"HSE06": 18.2, "DD-PBE0": 16.3, "r²SCAN": 19.7, "PBEsol": 28.3}, "axial_b_MHz": {"HSE06": 1.09, "DD-PBE0": 1.08, "r²SCAN": 1.07, "PBEsol": 1.07}, "principal_values_in_HSE06_MHz": [20.4, 17.2, 17.1], "axis_of_b_in_HSE06": "0.38 0.70 -0.61", "quadrupole_coupling_eQVzz/h_MHz": {"HSE06": 2.62, "DD-PBE0": 2.65, "r²SCAN": 2.5, "PBEsol": 2.53}, "η_in_HSE06": 0.45}], "agreement_between_methods": {"about": "Each is against HSE06. The overlap is 1 − Σ|s − s′|/Σ(|s| + |s′|) over all atoms, and is 1 where their spins are the same. The counts and the mean are over the shells above that have a principal value of 5 MHz or more in HSE06, and the mean is of the changes' sizes, in the principal value whose axis lies nearest to that of HSE06's largest.", "DD-PBE0": {"overlap_of_the_atoms'_spins": 0.99, "shells_with_the_same_sign_of_a": "8 of 8", "same_strongest_shell": true, "mean_change_in_the_largest_principal_value_percent": 5}, "r²SCAN": {"overlap_of_the_atoms'_spins": 0.99, "shells_with_the_same_sign_of_a": "8 of 8", "same_strongest_shell": true, "mean_change_in_the_largest_principal_value_percent": 8}, "PBEsol": {"overlap_of_the_atoms'_spins": 0.93, "shells_with_the_same_sign_of_a": "8 of 8", "same_strongest_shell": true, "mean_change_in_the_largest_principal_value_percent": 27}}, "host_crystal": {"space_group": "R-3c", "primitive_cell_Å": ["-4.7596 0.0000 0.0000", "2.3798 -4.1219 0.0000", "-2.3798 1.3740 4.3321"], "supercell_matrix": [[-2, -3, -1], [0, 2, -1], [3, 0, -1]], "nearest_image_Å": 12.7}, "run_times": ["a rough start in PBEsol or PBEsol+U, an HSE06 relaxation, and the couplings in HSE06 and then in the three other methods, in VASP (190 atoms): 5,136 s on 16 vCPUs (AMD EPYC)."]}